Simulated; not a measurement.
{"formula": "Ag2Se", "space_group": "Pnma", "property": "relaxed structure and formation energy", "method": {"name": "r²SCAN", "program": "dft", "known_error": "On compounds other than oxides and halides in our tests, it missed measured formation enthalpies by 0.06 eV per atom and volumes by 1.6% on average. Its competing phases and elements may have used any of our builds. Put on one zero, their energies agreed within 0.13 meV per atom in nine of ten, but about one magnetic run in fifty ended in another state."}, "notes": ["The hull is built from a list of measured and predicted phases of these elements, in the same method. Most of those were relaxed by a learned potential and then loosely by DFT, which in a few left the potential's cell as it was.", "In our tests the cohesive energies of 22 transition metals missed by 0.4 eV per atom on average, and a compound carries its elements' errors in proportion.", "A label such as Ag1 counts that element's sites, in the structure's order.", "A crystal with this formula and space group has been made, but this one began from another, predicted structure, and needn't have the same arrangement of atoms.", "The formation energy is relative to fcc Ag and trigonal Se.", "r²SCAN puts Cu's and Ag's filled d levels too high, so such a compound's gap is typically 0.6 to 1.1 eV too narrow, and can close."], "caution": "Some of these results are doubtful; see the notes after them.", "structure": {"cell": {"a": 7.161, "b": 4.887, "c": 6.993}, "sites": [["Ag", "4c", 0.0764, 0.25, 0.2988], ["Ag", "4c", 0.3901, 0.25, 0.5706], ["Se", "4c", 0.2823, 0.25, -0.0309]], "relaxed_in": "r²SCAN", "before_relaxation": {"source": "a calculated one from the Materials Project", "space_group": "Pnma", "cell": {"a": 7.774, "b": 4.97, "c": 7.147}, "sites": [["Ag", "4c", 0.0262, 0.25, 0.2421], ["Ag", "4c", 0.2891, 0.25, 0.6138], ["Se", "4c", 0.2835, 0.25, 0.0151]]}}, "values": {"formation_energy_eV_per_atom": -0.123, "energy_above_hull_meV_per_atom": 9, "cohesive_energy_eV_per_atom": 2.88, "band_gap_eV": 0.08, "gap_is_direct": false, "least_direct_gap_eV": 0.13, "density_g_per_cm3": 8.0, "volume_Å3_per_atom": 20.39, "magnetic_order": "none", "dimensions_of_bonding": 3, "is_polar": false, "nearest_neighbours_Å": {"Ag–Se": 2.66}, "neighbours": {"Ag1": "4 Se (1 at 2.66, 1 at 2.74 and 2 at 2.90 Å) and 4 Ag (1 at 2.91, 2 at 2.93 and 1 at 2.94 Å)", "Ag2": "4 Se (1 at 2.82, 2 at 2.83 and 1 at 2.89 Å) and 6 Ag at 2.91 to 3.07 Å", "Se": "8 Ag at 2.66 to 2.90 Å"}, "lowest_mixture_of_other_formulas": [{"formula": "Ag5Se3", "space_group": "P-1", "share_of_atoms": 0.889, "formation_energy_eV_per_atom": -0.081, "structure_is_from": "Alexandria"}, {"formula": "Ag", "share_of_atoms": 0.111}], "energy_above_that_mixture_meV_per_atom": -51}, "measured": ["Measured on Ag2Se (P212121): band gap 0.2 eV (polycrystal).", "Measured on Ag2Se (P212121): band gap 0.07 eV (approximate).", "Measured on Ag2Se (P212121): band gap 0.08 eV (293 K).", "Measured on Ag2Se (phase not stated): band gap 0.15 eV (298 K, direct).", "Measured on Ag2Se (P212121): band gap 0.15 eV.", "Measured on Ag2Se (P212121): cohesive energy 2.91 eV per atom (heats of formation).", "Measured on Ag2Se (P212121): density 8.216 g/cm³ (288 K).", "Measured on Ag2Se (P212121): density 8.187 g/cm³.", "Measured on Ag2Se (P212121): formation enthalpy -9 kcal/mol (298 K).", "Measured on Ag2Se (P212121): formation enthalpy -0.13 eV/atom (298 K).", "Measured on Ag2Se (P212121): formation enthalpy -37.67 kJ/mol.", "Measured on Ag2Se (P212121): volume 19.86 Å³/atom (290 K, diffraction)."], "notes_on_the_results": {"notes": ["DFT reaches this structure both by itself and after a learned potential has taken the relaxation's first steps. No distortion of lower symmetry was looked for, except any that an order of spins or orbitals brings, so the crystal may be unstable against one.", "With a gap as narrow as this crystal's, r²SCAN can put the wrong valley lowest, as it does in Ge.", "The crystal's relaxation moved far from the starting structure.", "Through its 4 Se, each Ag shares edges with 5 Ag, and corners with 18 Ag (Ag–Se–Ag 63 to 169°).", "The crystal lies 9 meV per atom above another structure of this formula, a measured one (COD 2230972) in space group P2_12_12_1. That structure has a formation energy of −0.132 eV per atom and 20.1 Å³ per atom, and is listed with 12 atoms in its primitive cell. On its own mesh of k-points, that structure's gap is 0.1 eV in r²SCAN (a full calculation, which looks between those k-points, may find it up to 1 eV narrower, or closed).", "No moments survive from a start with parallel spins.", "The band gap is indirect, from the zone-boundary point k = (0, 0.5, 0.5) to a point near k = (0, 0.05, 0.11). The least direct gap lies at a point near k = (0.01, 0.06, 0.12). Here k is in the reciprocal axes of the conventional cell."]}, "run_times": {"relaxation_and_ground_state": ["The learned potential PET-MAD, first guess at the structure, which DFT may not use (12 atoms): 13 s on 4 vCPUs (AMD EPYC).", "r²SCAN single point, 7 runs (12 atoms): from 10 s (48 k-points, light settings) to 36 s (192 k-points) on 4 vCPUs (Intel Xeon), summing to 2.7 min.", "r²SCAN relaxation, 4 runs (12 atoms): from 21 s (24 k-points, 5 steps) to 84 s (72 k-points, 12 steps) on 4 vCPUs (Intel Xeon), summing to 3.2 min.", "r²SCAN single point with band energies (12 atoms, 90 k-points, bands at 117 k-points): 15 s on 16 vCPUs (Intel Xeon).", "r²SCAN single point with band energies, 4 runs (12 atoms, 90 k-points): from 28 s (bands at 34 k-points) to 42 s (bands at 61 k-points) on 4 vCPUs (Intel Xeon), summing to 2.2 min.", "Together these used 37 vCPU-minutes."]}}